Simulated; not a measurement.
{"formula": "BaCaGa4O8", "space_group": "Imm2", "property": "point defect", "of": {"defect": "Ca on Ba's site"}, "method": {"name": "r²SCAN supercell at one k-point, searched from several starting structures in PBEsol, corrected for its size, and set against HSE06's band edges", "program": "VASP 6.6.1, with our DFT code for the band edges and the permittivity, and pydefect 0.10.1 for the correction", "known_error": "This sort of defect wasn't checked systematically, but donors' levels deeper than 0.1 eV were 0.4 eV from measured ones on average, and anion vacancies' 0.6 eV, and localised holes were up to 0.8 eV too deep; formation energies were 0.5 eV off for Schottky and Frenkel pairs, nearly all in halides, and a like calculation of neutral oxygen vacancies was 0.8 eV off."}, "notes": ["Charges from +2 to −2 were calculated, in a supercell of 56 atoms whose images lie 9.7 Å apart. There, at one mean-value k-point, away from Γ, VASP relaxed 18 defect structures with PBEsol, and then, with r²SCAN, the best at each charge that the defect held. A relaxation stops, often at its first step in the second functional, once it is predicted to gain under 4 meV more in the first or 8 meV in the second, and that gain is counted. One that runs out of steps may have up to 50 meV left. The size correction (after Kumagai and Oba) uses a static permittivity of 10.9 to 11.9 by axis.", "An electron that might trap itself beside it wasn't sought. Only the nearest neighbours are listed, so longer bonds may be left out. HSE06 often makes so wide a gap too narrow, by a few tenths of an eV or, in the widest, by over 2 eV, so levels may lie further from one edge or both than is given, and one just inside the true gap may be missed. The edges' error also passes into the formation energies of charged states, and of those with a shallow or localised carrier.", "The remaining notes are on the crystal's structure and ground state.", "The gap in r²SCAN is typically 20 to 30% too narrow, by our tests."], "values": {"host_band_gap_eV": 4.93, "stable_charges": [1, 0], "transition_levels": [{"charges": "+1/0", "above_valence_band_eV": 1.22, "below_conduction_band_eV": 3.71, "kind": "hole localised at the defect"}], "formation_energy_with_fermi_level_at_valence_band_top_eV": {"+1": -0.44, "0": 0.77}, "formation_energy_with_fermi_level_in_mid_gap_eV": 0.77, "growth_for_these_energies": {"favours_the_defect": "most", "chemical_potentials_from_elements_at_0_K_eV": {"Ca": -3.25, "Ba": -3.38}, "in_equilibrium_with": ["solid CaGa₂O₄ from the Materials Project"]}, "opposite_growth": {"chemical_potentials_from_elements_at_0_K_eV": {"Ca": -2.79, "Ba": -2.6}, "in_equilibrium_with": ["solid BaGa₂O₄ (structure by analogy)"], "adds_to_formation_energy_eV": 0.32}, "unpaired_electrons": {"+1": 1, "0": 0}, "capture_of_a_carrier": {"charge_before": 1, "captures": "electron", "zero_phonon_line_eV": 3.71, "relaxation_energy_eV": 1.6, "mean_phonon_energy_meV": 49, "huang_rhys_factor": 32.3, "classical_barrier_to_nonradiative_capture_eV": 0.7, "emission_peak_if_radiative_eV": 2.11, "emission_width_at_300_K_eV": 0.77}}, "structure": {"cell": {"a": 8.235, "b": 9.185, "c": 5.159}, "sites": [["Ba", "2a", 0, 0, 0], ["Ca", "2b", 0, 0.5, 0.4207], ["Ga", "8e", 0.2084, 0.3325, 0.9495], ["O", "4c", 0.1925, 0, 0.5633], ["O", "4d", 0, 0.3262, 0.0786], ["O", "8e", 0.2047, 0.3345, 0.5918]], "relaxed_in": "r²SCAN", "starting_structure": "a measured one from the Crystallography Open Database"}, "ground_state": {"method": "r²SCAN", "program": "our DFT code", "energy_above_hull_meV_per_atom": 0, "magnetic_order": "none"}, "notes_on_the_results": {"notes": ["Aligned by the mean electrostatic potential, HSE06's valence-band top lies 0.77 eV below r²SCAN's, and its conduction-band bottom 0.34 eV above r²SCAN's, whose gap is 3.81 eV with the supercell's settings. Unless it is said below, a deep level stays put while those edges move, so its depth changes by that edge's shift.", "At the level (+1/0) the hole is localised on a pair of O that were 3.11 Å apart. Its energy is taken from the orbital that it empties, in the distorted cell with that orbital filled, since r²SCAN would spread it out, and moves with the valence-band top from r²SCAN to HSE06.", "At a charge of 0, it has 7 O at 2.39 to 3.07 Å, where Ba had 10 O at 2.75 to 3.31 Å (of which 3 O are now 3.46 to 3.79 Å away), and lies 0.5 Å off the site. At a charge of +1 the defect has the localised hole. It is shared by two O, which close from 3.11 to 2.32 Å and hold 46% and 42% of its orbital.", "At a charge of +1 the defect can capture an electron from the conduction-band bottom, which frees 3.71 eV. The atoms then move, by 4.4 amu^½ Å in mass-weighted distance, and give 1.60 eV to phonons, so the emission peaks at 2.11 eV. Of that relaxation, 0.43 eV is the correction for the cell's size, mostly for the ions' polarisation beyond it. The motion and its forces are only those within the cell. By the forces that set off that motion, the phonons' mean energy is 49 meV, and so the Huang–Rhys factor is 32. That makes the band 0.66 eV wide at half its height in the cold, and 0.77 eV at 300 K. The two states' parabolas cross 0.70 eV up, which is the classical barrier to capture without light. Any error in HSE06's gap passes into these energies. Stiff modes rule the phonons' mean energy, so the Huang–Rhys factor is a lower bound. In our tests in GaN, this method's emission peaks were 0.15 to 0.9 eV too low.", "By this method a hole also traps itself in the perfect crystal, by 1.00 eV, so no more than the rest of its depth binds it to the defect.", "O₂ is taken as no richer than at 1000 K and 1 bar, and all else is at 0 K. With the Fermi level less than 0.44 eV above the valence-band top its energy is below zero, so it would form until it had pushed the Fermi level back."]}, "run_times": {"this_property": ["Our DFT code, r²SCAN single point (14 atoms, 45 k-points): 12 s on 4 vCPUs (Intel Xeon).", "Our DFT code, HSE06 single point with band energies (14 atoms, 32 k-points, bands at 1 k-point): 92 s on 16 vCPUs (Intel Xeon).", "Our DFT code, r²SCAN single point with band energies (14 atoms, 144 k-points, bands at 4 k-points): 12 s on 4 vCPUs (AMD EPYC).", "Our DFT code, r²SCAN DFPT Γ-point phonons, permittivity and Born charges with their ground state (14 atoms, 45 k-points, further k-points of its own for the field's response): 32 s on 16 vCPUs (AMD EPYC).", "pydefect, finite-size charge corrections, 30 runs: 2 to 3 s each on 4 vCPUs (AMD EPYC), summing to 71 s.", "Its runs, timed or not, include those on the perfect crystal, and any on an element, but not those behind its hull of competing phases."]}}